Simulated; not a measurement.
{"formula": "Ti2Fe3Sn", "space_group": "P6_3/mmc", "property": "plasma frequency and Fermi velocity", "method": {"name": "r²SCAN", "program": "The DFT code and BoltzTraP2 26.3.1", "known_error": "In our tests on 28 metals, its plasma frequencies missed the measured ones by 13% in the median and were mostly too high, most of all in the magnets Fe and FeSn, at 1.7 and 2.6 times the measured."}, "notes": ["BoltzTraP2 interpolated the bands from 105 irreducible k-points. The sums over the Fermi surface are at 300 K, without spin–orbit coupling. The plasma frequency is Drude's, unscreened. All electrons are taken to have one mean free path λ, which isn't calculated. Correlations that make electrons heavier are left out.", "These are the figures of the magnetic order that is given, and can change much with that order.", "The remaining notes are on the crystal's structure and ground state.", "r²SCAN puts the magnetic metals Cr, Fe and Co too low in energy beside many of their compounds, so one that has been made can seem unstable, most of all where that element is among its competing phases.", "r²SCAN can give a metal moments that are too large, or that the real one lacks, and can choose the wrong order."], "structure": {"cell": {"a": 4.953, "c": 8.426}, "sites": [["Ti", "4f", "1/3", "2/3", 0.0696], ["Fe", "6h", 0.8246, 0.6492, 0.25], ["Sn", "2a", 0, 0, 0]], "relaxed_in": "r²SCAN", "starting_structure": "a guess, made by putting other elements into a known structure and scaling its cell"}, "values": {"plasma_frequency_eV": 2.38, "rms_fermi_velocity_1e5_m_per_s": 2.57, "resistivity_times_mean_free_path_1e-16_ohm_m2": 25.7, "lowest_plasma_frequency_eV": 1.93, "highest_plasma_frequency_eV": 3.09, "resistivity_times_mean_free_path_along_best_axis_1e-16_ohm_m2": 17.5, "resistivity_times_mean_free_path_along_worst_axis_1e-16_ohm_m2": 33.6, "spin_polarisation_of_current_percent": 49}, "ground_state": {"method": "r²SCAN", "program": "dft", "energy_above_hull_meV_per_atom": 55, "magnetic_order": "ferrimagnetic"}, "notes_on_the_results": {"notes": ["The plasma frequency is 1.93 eV in the ab plane and 3.09 along c, with a root mean square of 2.38.", "The resistivity times λ is 33.6 × 10⁻¹⁶ Ω m² in the ab plane and 17.5 along c, with a harmonic mean of 25.7.", "The mean plasma frequency is 2.06 eV for the majority spin and 1.20 eV for the minority spin, which add in squares. In these sums the two spins have 0.33 and 0.16 states per eV and atom, with root-mean-square velocities of 2.69 and 2.28 × 10⁵ m/s. With one relaxation time, the current's spin polarisation is 49%, in favour of the majority spin."]}, "run_times": {"this_property": ["r²SCAN single point with band energies, 3 runs (12 atoms, 600 k-points, spin-polarised): from 16 s (bands at 56 k-points) to 32 s (bands at 320 k-points) on 16 vCPUs (AMD EPYC), summing to 66 s.", "BoltzTraP2, band interpolation and Boltzmann transport, 2 runs (12 atoms, 16 bands): 7 s (56 irreducible k-points) and 7 s (105 irreducible k-points) on 4 vCPUs (AMD EPYC).", "Together these used 19 vCPU-minutes."]}}